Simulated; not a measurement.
{"material": "amorphous SiO₂/largely crystalline HfO₂ with an oxide layer of 50% Hg and 50% Sn", "family": "dipole layers between amorphous silica and largely crystalline hafnia", "design": {"dopant": "Hg", "codopant": "Sn", "share": 50}, "added_cations_1e14_per_cm2": {"Hg": 3.63, "Sn": 3.63}, "method": "Learned potentials made this structure. NEP89 quenched the two films, and PET-MAD relaxed them, and then, with every mass set to 25 u, melted the middle of the stack at 5000 K, held it at 3200 K for 4.5 ps, cooled it to 1400 K in 9 ps and then to 100 K, and relaxed it. r²SCAN at 500 eV (PAW, Γ point, dipole correction) then relaxed it for up to 12 steps, towards 0.12 eV/Å. Atoms tagged 0 stayed where the potentials put them, and those tagged 2 moved as one body. The undoped stacks' and crystalline oxides' values were calculated beforehand in the DFT code, with the same PAW files. A threshold shift is the vacuum step of a blank, which is the same stack with a layer of HfO₂, less this stack's.", "check_against_measurements": "This method missed its check: for six elements, differences between mean shifts were 0.32 V off, where 0.25 was allowed and predicting no change gives 0.44. That supports a large change's direction, and not its size. The other quantities are unchecked. No measured shift was compared for Hg. No measured shift was compared for Sn.", "limits": "There is no silicon channel, gate metal or fixed charge, and the layer was put at the interface by hand. The potentials have no explicit long-range electrostatics. PET-MAD's energies favour large dipoles more than r²SCAN's do, so it probably exaggerates differences between layers. The slab's free faces can set its gap. The melt's height is fixed by an assumed volume for each oxide, which the added thickness mostly repeats.", "note": "This is one small glass. Its step scatters from glass to glass by 0.6 to 1.2 V, depending on the layer, so only the mean of many is a prediction. A state's shares are as the DFT code divides it among the atoms, and another division would give other shares.", "zero_of_the_shifts": "The blank only adds HfO₂ to HfO₂, which should shift nothing, yet its vacuum step lies 0.26 ± 0.05 V from that of the stack with no layer, for an unknown cause. So the zero of these shifts is unsure by about that much, and those from the blank were mostly more negative than the measured ones.", "threshold_shift_of_all_cells_V": {"mean": -0.387, "standard_error": 0.074, "cells": 104, "mean_from_the_stack_with_no_layer": -0.126}, "left_out_of_the_mean_because": "the gap was under 0.2 eV", "r2SCAN": {"vacuum_step_hafnia_less_silica_eV": -1.426, "slab_gap_eV": 0.015, "highest_filled_state_shares": {"O": 0.88, "Si": 0.01, "Hf": 0.02, "Sn": 0.0, "Hg": 0.09}, "lowest_empty_state_shares": {"O": 0.9, "Si": 0.0, "Hf": 0.04, "Sn": 0.0, "Hg": 0.06}, "threshold_shift_V": 0.419, "largest_force_left_eV_per_angstrom": 0.096, "dopants": {"Hg": {"effective_coordination_number": 1.87, "oxygen_bond_angstrom": 2.126, "share_of_its_oxygens_on_Si": 0.5, "share_of_its_oxygens_on_Hf": 0.38}, "Sn": {"effective_coordination_number": 5.45, "oxygen_bond_angstrom": 2.055, "share_of_its_oxygens_on_Si": 0.44, "share_of_its_oxygens_on_Hf": 0.5}}, "Si_O_Si_bridges": 41, "oxygens_on_one_Si": 14, "O_O_bonds": 0}, "structure_from_the_learned_potentials": {"cell_angstrom": [10.5, 10.5, 29.0], "elements": "O Si O Si O O O O O O Si O Si O O O O Si O Si O O O Si O O Si O O O O Si Si Si O O Si O Si O O O O O O O Si Si Si O Si O Si Si O Si O O O O Si O Si Si O O O O O O Si O O Hf O O Hf Hf Hf Hf O Hf O O Hf O Hf Hf Hf Hf O Hf O O O Hf O O Hf Hf O O O O O O O O O O O Hf Hf O O O O O Hf O Hf Hf O Hf Hf O O O Hf O O O O O O O Hf O O O O O O O O O Sn O Sn Hg Hg O Sn O O O O O Hg O Sn O O Hg", "tags": "01110011101001001010010001100110000011100011000111010000011110111111101121121222211212222111122112211222212212121121222121121112222112111112121111111111111111111111", "positions_angstrom": [[3.092, 1.121, 7.512], [1.672, 10.11, 11.344], [5.242, 5.981, 9.818], [7.161, 8.64, 11.022], [2.183, 6.984, 5.721], [3.866, 6.94, 7.761], [1.968, 2.392, 9.251], [0.716, 8.847, 11.515], [4.515, 10.424, 9.693], [9.058, 6.115, 8.43], [4.689, 9.983, 11.239], [5.565, 9.463, 7.354], [1.804, 0.98, 8.477], [0.55, 4.488, 8.815], [3.583, 2.873, 5.698], [0.832, 9.074, 6.359], [9.983, 2.505, 10.035], [8.568, 6.41, 6.92], [1.718, 10.419, 9.708], [7.041, 9.083, 7.915], [3.903, 4.361, 7.995], [0.559, 8.067, 14.152], [1.005, 6.893, 8.032], [4.42, 4.039, 6.481], [9.868, 6.897, 6.03], [7.937, 7.25, 11.139], [7.24, 0.951, 11.768], [9.535, 0.22, 5.351], [8.294, 2.97, 7.98], [7.504, 4.086, 14.528], [5.593, 8.632, 11.488], [8.001, 0.454, 5.884], [0.483, 0.132, 6.086], [3.167, 1.306, 5.907], [6.786, 10.088, 5.146], [8.024, 4.979, 6.297], [2.549, 5.137, 11.448], [6.615, 5.274, 12.031], [8.143, 5.658, 11.552], [7.524, 7.674, 7.162], [7.779, 2.079, 5.705], [0.487, 0.898, 7.533], [7.159, 9.007, 9.468], [9.366, 2.246, 15.018], [7.997, 10.326, 7.413], [5.934, 3.531, 6.687], [3.774, 6.914, 6.117], [8.466, 2.983, 9.675], [0.855, 3.342, 9.904], [3.219, 9.769, 11.872], [7.532, 3.424, 6.629], [4.059, 4.653, 11.849], [3.947, 5.738, 8.868], [5.308, 9.598, 5.757], [4.627, 8.132, 5.405], [0.841, 7.464, 6.508], [4.285, 0.281, 5.339], [7.624, 1.743, 10.384], [7.872, 9.931, 11.758], [1.177, 0.887, 12.23], [7.847, 2.528, 14.472], [4.343, 5.45, 5.653], [0.069, 6.018, 9.014], [5.446, 4.842, 10.999], [8.388, 4.46, 10.429], [1.999, 6.132, 12.596], [1.494, 3.909, 11.285], [2.727, 5.769, 9.94], [7.701, 1.873, 12.997], [1.712, 0.873, 5.274], [10.208, 8.13, 15.546], [5.618, 0.693, 11.926], [3.808, 2.949, 21.847], [7.622, 5.723, 15.669], [5.433, 2.783, 17.943], [9.008, 8.196, 23.802], [1.634, 1.256, 18.172], [10.305, 2.944, 23.43], [2.394, 8.197, 22.329], [5.057, 2.945, 23.432], [6.529, 9.945, 22.04], [4.071, 3.867, 16.55], [1.931, 9.826, 18.601], [9.057, 6.444, 21.844], [8.688, 9.808, 19.538], [9.008, 1.198, 23.802], [10.305, 6.444, 23.43], [10.306, 9.944, 23.431], [7.642, 1.195, 22.326], [1.295, 7.924, 18.736], [8.125, 4.508, 20.051], [4.109, 2.716, 19.779], [2.237, 4.75, 16.373], [9.057, 9.944, 21.844], [3.759, 8.198, 23.805], [8.592, 6.699, 19.32], [7.574, 0.112, 17.666], [3.759, 4.702, 23.806], [2.393, 4.698, 22.33], [4.453, 6.666, 19.734], [2.912, 3.033, 18.056], [0.949, 4.695, 23.852], [3.759, 1.198, 23.804], [9.008, 4.697, 23.803], [1.28, 6.447, 22.041], [2.708, 8.132, 20.284], [9.059, 2.945, 21.844], [6.202, 8.194, 23.85], [0.489, 3.059, 18.84], [6.53, 2.944, 22.041], [5.813, 3.575, 10.087], [5.056, 9.944, 23.431], [1.626, 4.752, 18.512], [10.185, 8.461, 19.756], [6.201, 1.195, 23.853], [5.691, 9.847, 15.86], [1.279, 2.945, 22.043], [1.28, 9.947, 22.042], [7.643, 4.695, 22.326], [5.094, 1.054, 20.073], [2.392, 1.196, 22.33], [6.701, 4.416, 18.43], [8.455, 8.23, 17.97], [7.642, 8.196, 22.327], [3.845, 10.011, 19.642], [0.155, 6.062, 18.892], [8.261, 2.838, 17.933], [3.808, 9.946, 21.846], [5.056, 6.444, 23.43], [6.529, 6.445, 22.039], [3.808, 6.448, 21.846], [5.753, 4.994, 16.612], [6.488, 6.36, 19.103], [0.95, 8.195, 23.854], [9.232, 6.858, 15.472], [2.471, 1.347, 20.152], [9.199, 2.731, 19.687], [5.039, 4.544, 19.692], [4.293, 2.312, 15.488], [0.95, 1.194, 23.854], [2.501, 4.533, 20.25], [6.201, 4.694, 23.852], [10.033, 0.75, 18.582], [8.057, 1.164, 20.255], [7.086, 1.645, 15.627], [0.77, 1.128, 16.309], [9.095, 1.274, 16.765], [0.044, 6.421, 10.53], [7.41, 8.94, 16.45], [4.891, 1.892, 9.618], [0.973, 0.992, 14.235], [9.242, 5.819, 12.739], [5.426, 1.135, 16.715], [4.997, 8.503, 19.169], [6.616, 7.427, 15.452], [2.944, 6.44, 18.383], [0.78, 8.051, 16.756], [9.217, 9.508, 15.637], [2.521, 6.556, 15.224], [3.809, 0.544, 17.767], [0.271, 7.138, 12.366], [8.232, 5.504, 17.533], [7.659, 8.271, 20.316], [4.315, 8.339, 15.226]]}, "structure_after_r2SCAN": {"cell_angstrom": [10.5, 10.5, 29.0], "elements": "O Si O Si O O O O O O Si O Si O O O O Si O Si O O O Si O O Si O O O O Si Si Si O O Si O Si O O O O O O O Si Si Si O Si O Si Si O Si O O O O Si O Si Si O O O O O O Si O O Hf O O Hf Hf Hf Hf O Hf O O Hf O Hf Hf Hf Hf O Hf O O O Hf O O Hf Hf O O O O O O O O O O O Hf Hf O O O O O Hf O Hf Hf O Hf Hf O O O Hf O O O O O O O Hf O O O O O O O O O Sn O Sn Hg Hg O Sn O O O O O Hg O Sn O O Hg", "tags": "01110011101001001010010001100110000011100011000111010000011110111111101121121222211212222111122112211222212212121121222121121112222112111112121111111111111111111111", "positions_angstrom": [[3.092, 1.121, 7.512], [1.751, 9.969, 11.212], [5.243, 5.901, 9.837], [7.174, 8.469, 10.97], [2.183, 6.984, 5.721], [3.866, 6.94, 7.761], [1.978, 2.349, 9.303], [0.731, 8.75, 11.37], [4.554, 10.285, 9.68], [9.058, 6.115, 8.43], [4.745, 9.823, 11.217], [5.565, 9.463, 7.354], [1.804, 0.98, 8.477], [0.549, 4.434, 8.776], [3.583, 2.873, 5.698], [0.832, 9.074, 6.359], [9.985, 2.431, 10.025], [8.568, 6.41, 6.92], [1.802, 10.32, 9.609], [7.041, 9.083, 7.915], [3.903, 4.361, 7.995], [0.54, 8.077, 13.987], [1.005, 6.893, 8.032], [4.42, 4.039, 6.481], [9.868, 6.897, 6.03], [7.929, 7.075, 11.016], [7.333, 0.736, 11.646], [9.535, 0.22, 5.351], [8.294, 2.97, 7.98], [7.822, 3.712, 14.338], [5.62, 8.457, 11.479], [8.001, 0.454, 5.884], [0.483, 0.132, 6.086], [3.167, 1.306, 5.907], [6.786, 10.088, 5.146], [8.024, 4.979, 6.297], [2.525, 5.094, 11.424], [6.588, 5.168, 12.057], [8.108, 5.52, 11.527], [7.524, 7.674, 7.162], [7.779, 2.079, 5.705], [0.487, 0.898, 7.533], [7.134, 8.962, 9.46], [9.627, 1.836, 14.907], [7.997, 10.326, 7.413], [5.934, 3.531, 6.687], [3.774, 6.914, 6.117], [8.465, 2.872, 9.644], [0.835, 3.302, 9.891], [3.262, 9.589, 11.816], [7.532, 3.424, 6.629], [4.019, 4.612, 11.878], [3.947, 5.738, 8.868], [5.308, 9.598, 5.757], [4.627, 8.132, 5.405], [0.841, 7.464, 6.508], [4.285, 0.281, 5.339], [7.621, 1.583, 10.267], [7.949, 9.714, 11.707], [1.3, 0.775, 12.076], [8.136, 2.157, 14.316], [4.343, 5.45, 5.653], [0.074, 5.969, 8.969], [5.408, 4.759, 11.019], [8.347, 4.327, 10.425], [1.958, 6.079, 12.583], [1.458, 3.882, 11.273], [2.724, 5.761, 9.943], [7.957, 1.599, 12.829], [1.712, 0.873, 5.274], [10.301, 7.918, 15.41], [5.714, 0.51, 11.888], [4.034, 2.408, 21.585], [7.807, 5.36, 15.406], [5.619, 2.277, 17.706], [9.234, 7.655, 23.539], [1.825, 0.74, 17.909], [10.531, 2.403, 23.167], [2.62, 7.656, 22.066], [5.283, 2.404, 23.169], [6.755, 9.404, 21.777], [4.283, 3.333, 16.261], [2.127, 9.314, 18.4], [9.284, 5.903, 21.582], [8.838, 9.282, 19.309], [9.234, 0.657, 23.539], [10.531, 5.903, 23.167], [10.532, 9.403, 23.168], [7.868, 0.654, 22.064], [1.488, 7.416, 18.471], [8.347, 4.016, 19.775], [4.318, 2.191, 19.527], [2.447, 4.238, 16.08], [9.283, 9.403, 21.582], [3.985, 7.657, 23.543], [8.873, 6.163, 19.09], [7.508, -0.364, 17.479], [3.985, 4.16, 23.543], [2.619, 4.157, 22.068], [4.564, 6.157, 19.46], [3.109, 2.51, 17.781], [1.176, 4.154, 23.59], [3.985, 0.657, 23.542], [9.235, 4.156, 23.54], [1.506, 5.906, 21.778], [2.941, 7.587, 20.012], [9.285, 2.404, 21.581], [6.428, 7.653, 23.587], [0.688, 2.516, 18.609], [6.756, 2.403, 21.778], [5.751, 3.464, 10.15], [5.282, 9.403, 23.168], [1.823, 4.203, 18.2], [10.347, 7.889, 19.469], [6.427, 0.654, 23.59], [5.853, 9.437, 15.44], [1.506, 2.404, 21.78], [1.506, 9.406, 21.779], [7.869, 4.154, 22.064], [5.308, 0.527, 19.818], [2.618, 0.655, 22.068], [6.927, 3.878, 18.1], [8.544, 7.735, 17.754], [7.868, 7.654, 22.064], [4.041, 9.464, 19.383], [0.356, 5.529, 18.583], [8.42, 2.334, 17.713], [4.034, 9.405, 21.584], [5.282, 5.903, 23.168], [6.755, 5.904, 21.777], [4.035, 5.907, 21.583], [5.987, 4.443, 16.324], [6.628, 5.798, 18.897], [1.177, 7.654, 23.591], [9.308, 6.663, 15.298], [2.723, 0.827, 19.89], [9.388, 2.211, 19.446], [5.252, 4.087, 19.402], [4.52, 1.776, 15.231], [1.177, 0.653, 23.591], [2.746, 4.018, 19.946], [6.427, 4.153, 23.589], [10.159, 0.198, 18.283], [8.255, 0.64, 20.002], [7.33, 1.242, 15.428], [1.059, 0.603, 16.084], [9.191, 0.727, 16.528], [0.053, 6.285, 10.513], [7.426, 8.451, 16.287], [4.881, 1.768, 9.642], [1.232, 0.683, 14.065], [9.198, 5.746, 12.719], [5.669, 0.623, 16.489], [5.179, 7.96, 18.811], [6.619, 6.945, 15.311], [3.087, 5.92, 18.084], [0.91, 7.699, 16.555], [9.254, 9.247, 15.605], [2.657, 6.094, 14.974], [4.036, 0.021, 17.538], [0.231, 7.077, 12.289], [8.417, 5.055, 17.269], [7.856, 7.705, 20.065], [4.347, 8.021, 14.914]]}, "run_times": ["melt and quench of 2 cells with the learned potential PET-MAD, 64 runs (164 atoms): 2,399 to 5,592 s each on 4 vCPUs (AMD EPYC, Intel Xeon).", "r²SCAN relaxation, 123 runs (164 atoms): 128 to 1,615 s each on 16 vCPUs (AMD EPYC, Intel Xeon).", "HSE06 single point, 4 runs (164 atoms): 412 to 1,012 s each on 16 vCPUs (AMD EPYC, Intel Xeon)."]}